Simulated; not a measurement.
{"formula": "Hf4AuAl3", "space_group": "Pmm2", "property": "optical response and colour of a metal", "method": {"name": "r²SCAN", "program": "dft", "known_error": "In our tests on 21 metals, its reflectance near 633 nm missed the measured one by 4 percentage points in the median, but by 19 to 28 in copper, TiN and AuAl₂, and in an earlier test by 38 in VN."}, "notes": ["The spectrum is that of independent particles, without local fields or spin–orbit coupling. The free electrons' damping isn't calculated, but taken as 0.1 eV. The transitions between bands are smeared by 0.1 eV, and their lifetimes, which would smooth peaks and dips, are left out.", "A reflectance is a flat surface's at normal incidence, and the colour is that of its mirror reflection in daylight. They and ε are means over polarisations. The film is free-standing and has that mean ε, and the sunlight is AM1.5G. The sphere is far smaller than the wavelength, and a value for a range is a mean over photon energy.", "The lowest plasmon is taken as the first energy at which ε₁ rises through zero with an ε₂ under 2, or under 5 if that zero is sharp. The strongest peak of energy loss can lie far higher. Over 8 eV ε₁ often grazes zero, so the plasmon can be many eV wide, and another zero could have counted. Its energy hasn't been tested against measurement."], "values": {"unscreened_plasma_energy_of_free_electrons_eV": 4.17, "least_unscreened_plasma_energy_over_polarisations_eV": 2.38, "polarisation_of_plasmon_and_onset": "along a", "lowest_plasmon_eV": 16.19, "interband_onset_eV": null, "reflectance_percent": {"450 nm": 45, "550 nm": 45, "633 nm": 49, "650 nm": 49}, "permittivity_at_633_nm": {"ε1": 2.6, "ε2": 16}, "interband_ε2": {"0.5 eV": 53, "0.75 eV": 37, "1 eV": 21, "1.25 eV": 17, "1.5 eV": 17, "2 eV": 16, "3 eV": 13, "5 eV": 10}, "colour_CIELAB": {"L*": 74, "a*": 2, "b*": 1, "C*": 3}, "sunlight_absorbed_by_an_opaque_piece_percent": 46, "daylight_through_a_10_nm_film_percent": 31, "width_of_hyperbolic_range_eV": 0.0, "absorption_of_a_small_sphere_in_water_um2_per_um3": {"400 to 700 nm": 16, "700 to 1350 nm": 6.6}, "mean_interband_ε2_from_800_to_2500_nm": 27}, "structure": {"cell": {"a": 3.289, "b": 4.237, "c": 10.922}, "sites": [["Hf", "1a", 0, 0, 0], ["Hf", "1b", 0, 0.5, 0.3233], ["Hf", "1c", 0.5, 0, 0.4921], ["Hf", "1d", 0.5, 0.5, 0.8284], ["Au", "1a", 0, 0, 0.7308], ["Al", "1b", 0, 0.5, 0.5898], ["Al", "1c", 0.5, 0, 0.231], ["Al", "1d", 0.5, 0.5, 0.0897]], "relaxed_in": "r²SCAN", "starting_structure": "a calculated one from the Alexandria database"}, "ground_state": {"method": "r²SCAN", "program": "dft", "energy_above_hull_meV_per_atom": 45, "magnetic_order": "none"}, "notes_on_the_results": {"notes": ["The free electrons' plasma energy is 4.17 eV (5.8 along a, 3.5 along b and 2.4 along c). The plasmon is given for light polarised along a, where the crystal conducts best. That polarisation's ε₁ first rises through zero at 3.42 eV, but with an ε₂ of 8.6 that is too damped to count as a plasmon. The lowest zero that is sharp, or has little loss, is the plasmon at 16.19 eV.", "For light polarised along a, the ε₂ of the transitions between bands is already over 1 at 0.3 eV, the lowest energy that is looked at, so no onset is given. A clear window, in which it stays under 1 just above the plasmon, is looked for only where the plasmon lies under 5 eV.", "At 633 nm, by axis, ε is −2.6 + 14i along a, 7.5 + 20i along b and 2.8 + 14i along c. Depending on the polarisation, it reflects 52% along a, 49% along b and 45% along c, a contrast of 7 points.", "The absorption of a small sphere of it in water has no strong, clear peak between 0.5 and 5 eV, but rises to 47 μm² per μm³ by 5 eV. The sphere's plasmon needs ε₁ near −3.5 and a small ε₂.", "From 1.08 eV to 3.48 eV, ε₁ is negative for one polarisation and positive for another, and that is the widest of several such stretches. But to count as hyperbolic it has to be larger in size than ε₂ in both, and no such range is 0.05 eV wide. Within that stretch it comes nearest at 1.32 eV, where ε is −15 + 17i along a, 8.6 + 17i along b and 0.99 + 18i along c."]}, "run_times": {"this_property": ["r²SCAN single point with independent-particle optics (8 atoms, 384 k-points, 192-point k-mesh for the optics, 134 bands, k·p interpolation between the k-points): 1.9 min on 4 vCPUs (AMD EPYC)."]}}